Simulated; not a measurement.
{"formula": "Ag2SeS", "space_group": "Cm", "property": "band gap", "method": {"name": "HSE06, without phonons or spin–orbit coupling", "program": "dft", "known_error": "In our tests HSE06 closed several narrow gaps, of up to 0.3 eV, and an optical one of 0.75 eV. A zero can also be false where the real crystal has a lower symmetry."}, "notes": ["The calculation keeps the crystal's symmetry, so it could miss a gap that needs orbitals or charges to order, or atoms to pair."], "values": {"band_gap_eV": 0.0}, "structure": {"cell": {"a": 7.251, "b": 3.707, "c": 6.718, "beta": 113.39}, "sites": [["Ag", "2a", 0, 0, 0], ["Ag", "2a", 0.4855, 0, 0.4767], ["Se", "2a", 0.1788, 0, 0.7372], ["S", "2a", 0.8111, 0, 0.2339]], "relaxed_in": "r²SCAN", "starting_structure": "a calculated one from the Open Quantum Materials Database"}, "ground_state": {"method": "r²SCAN", "program": "dft", "energy_above_hull_meV_per_atom": 55, "band_gap_eV": 0.0, "magnetic_order": "none"}, "run_times": {"this_property": ["HSE06 single point with band energies (4 atoms, 192 k-points, bands at 12 k-points): 2.2 min on 16 vCPUs (AMD EPYC).", "HSE06 single point (4 atoms, 192 k-points): 48 s on 16 vCPUs (AMD EPYC).", "Together these used 49 vCPU-minutes."]}}